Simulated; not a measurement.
{"formula": "TiPd5Ge", "space_group": "P4/mmm", "property": "optical response and colour of a metal", "method": {"name": "r²SCAN", "program": "dft", "known_error": "In our tests on 21 metals, its reflectance near 633 nm missed the measured one by 4 percentage points in the median, but by 19 to 28 in copper, TiN and AuAl₂, and in an earlier test by 38 in VN."}, "notes": ["The spectrum is that of independent particles, without local fields or spin–orbit coupling. The free electrons' damping isn't calculated, but taken as 0.1 eV. The transitions between bands are smeared by 0.1 eV, and their lifetimes, which would smooth peaks and dips, are left out.", "A reflectance is a flat surface's at normal incidence, and the colour is that of its mirror reflection in daylight. They and ε are means over polarisations. The film is free-standing and has that mean ε, and the sunlight is AM1.5G. The sphere is far smaller than the wavelength, and a value for a range is a mean over photon energy. The dip is the lowest clear local minimum from 390 to 750 nm, and its place is only rough.", "The lowest plasmon is taken as the first energy at which ε₁ rises through zero with an ε₂ under 2, or under 5 if that zero is sharp."], "structure": {"cell": {"a": 3.955, "c": 6.892}, "sites": [["Ti", "1a", 0, 0, 0], ["Pd", "1c", 0.5, 0.5, 0], ["Pd", "4i", 0, 0.5, 0.2764], ["Ge", "1d", 0.5, 0.5, 0.5]], "relaxed_in": "r²SCAN", "starting_structure": "a calculated one, made by putting other elements into a structure from the Materials Project or the Crystallography Open Database and relaxing it with the learned potential PET-OMat"}, "values": {"unscreened_plasma_energy_of_free_electrons_eV": 2.66, "least_unscreened_plasma_energy_over_polarisations_eV": 2.54, "polarisation_of_plasmon_and_onset": "none, as they are those of the mean ε", "lowest_plasmon_eV": null, "interband_onset_eV": null, "reflectance_percent": {"450 nm": 61, "550 nm": 64, "633 nm": 64, "650 nm": 63}, "permittivity_at_633_nm": {"ε1": 4.4, "ε2": 43}, "dip_in_reflectance": {"wavelength_nm": 410, "reflectance_percent": 60}, "interband_ε2": {"0.5 eV": 14, "0.75 eV": 24, "1 eV": 31, "1.25 eV": 39, "1.5 eV": 39, "2 eV": 41, "3 eV": 20, "5 eV": 6.9}, "colour_CIELAB": {"L*": 84, "a*": -3, "b*": 2, "C*": 4}, "sunlight_absorbed_by_an_opaque_piece_percent": 39, "daylight_through_a_10_nm_film_percent": 11, "width_of_hyperbolic_range_eV": 0.0, "absorption_of_a_small_sphere_in_water_um2_per_um3": {"400 to 700 nm": 9.5, "700 to 1350 nm": 2.5}, "mean_interband_ε2_from_800_to_2500_nm": 31}, "ground_state": {"method": "r²SCAN", "program": "dft", "energy_above_hull_meV_per_atom": 0, "magnetic_order": "none"}, "notes_on_the_results": {"notes": ["The free electrons' plasma energy is 2.66 eV (2.7 across c and 2.5 along c). The mean ε₁ first rises through zero at 0.36 eV, but with an ε₂ of 21 that is too damped to count as a plasmon. The mean ε has no plasmon up to 24 eV.", "Up to 8 eV, the mean ε₂ of the transitions between bands has a local peak of 44 at 1.9 eV. It is already over 1 at 0.3 eV, the lowest energy that is looked at, so no onset is given.", "At 633 nm, depending on the polarisation, it reflects 66% across c and 59% along c, a contrast of 7 points.", "The absorption of a small sphere of it in water has no strong, clear peak between 0.5 and 5 eV, but rises to 76 μm² per μm³ by 5 eV. The sphere's plasmon needs ε₁ near −3.5 and a small ε₂.", "From 1.98 eV to 2.46 eV, ε₁ is negative for one polarisation and positive for another. But to count as hyperbolic it has to be larger in size than ε₂ in both, and no such range is 0.05 eV wide. Within that stretch it comes nearest at 2.26 eV, where ε is −8.3 + 36i across c and 8.4 + 37i along c."]}, "run_times": {"this_property": ["r²SCAN single point with independent-particle optics (7 atoms, 576 k-points, 123 bands, k·p interpolation between the k-points): 55 s on 4 vCPUs (AMD EPYC)."]}}